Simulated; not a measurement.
{"formula": "SrPbMn2Cl8", "space_group": "I-4m2", "property": "electric field gradients and quadrupole couplings", "method": {"name": "r²SCAN+U+rVV10 (U = 1.7 eV on Mn)", "program": "dft", "known_error": "In our tests on 74 crystals, none a known magnet or with a U, 83 quadrupole couplings lay typically 10% from the measured ones, but small ones can be far off, and in four salts with nearly degenerate d orbitals Fe's Mössbauer splittings were mostly 1.6 to 3 times too large."}, "notes": ["The gradients are for atoms at rest. Vzz is the tensor's principal value of largest size. A coupling is the size of eQVzz/h, for the isotope's tabulated quadrupole moment Q (Stone, IAEA, INDC(NDS)-0833, 2021). A site's number counts its element's sites in the structure's order.", "Spin–orbit coupling is left out, which can move the gradients at and beside Pb. In our tests it moved some heavy elements' by next to nothing, and Bi's in Bi₂Se₃ by over half.", "We haven't compared a gradient at Pb with measurement, so the known error doesn't cover it.", "The gradients are those of the magnetic state, whose order, uneven filling of the orbitals or slight distortion can give a site a gradient or an asymmetry that the structure's symmetry forbids. Where it makes a site's atoms differ, the largest is given. An NQR line leaves out the hyperfine field of that order, which would split it.", "The remaining notes are on the crystal's structure and ground state.", "In our tests on five chlorides and bromides, the gap in r²SCAN with a U was up to 1.5 eV too narrow.", "With spin–orbit coupling a gap in r²SCAN+U+rVV10 is usually too narrow, so it needn't be nearer the real one than the gap without.", "r²SCAN+U+rVV10 can choose the wrong magnetic order, or give one to a crystal that really has none."], "caution": "Some of these results are doubtful; see the notes after them.", "values": {"sites": {"Sr": {"Vzz_1e21_V_per_m2": 2.2, "asymmetry": 0.0, "isotope": "87Sr", "quadrupole_coupling_size_MHz": 16.2, "highest_NQR_line_MHz": 2.71}, "Pb": {"Vzz_1e21_V_per_m2": 6.19, "asymmetry": 0.0}, "Mn1": {"Vzz_1e21_V_per_m2": -3.23, "asymmetry": 0.0, "isotope": "55Mn", "quadrupole_coupling_size_MHz": 25.8, "highest_NQR_line_MHz": 7.73}, "Mn2": {"Vzz_1e21_V_per_m2": -3.2, "asymmetry": 0.0, "isotope": "55Mn", "quadrupole_coupling_size_MHz": 25.5, "highest_NQR_line_MHz": 7.66}, "Cl1": {"Vzz_1e21_V_per_m2": 7.89, "asymmetry": 0.63, "Vzz_axis": "at 14° to its shortest bond (to Mn)", "isotope": "35Cl", "quadrupole_coupling_size_MHz": 15.6, "highest_NQR_line_MHz": 8.29}, "Cl2": {"Vzz_1e21_V_per_m2": -5.95, "asymmetry": 0.94, "Vzz_axis": "at right angles to c", "isotope": "35Cl", "quadrupole_coupling_size_MHz": 11.8, "highest_NQR_line_MHz": 6.7}}}, "structure": {"cell": {"a": 9.207, "c": 8.392}, "sites": [["Sr", "2a", 0, 0, 0], ["Pb", "2c", 0, 0.5, 0.25], ["Mn", "2b", 0, 0, 0.5], ["Mn", "2d", 0, 0.5, 0.75], ["Cl", "8i", 0.1873, 0, 0.691], ["Cl", "8i", 0.3122, 0, 0.0597]], "relaxed_in": "r²SCAN+U+rVV10 (U = 1.7 eV on Mn)", "starting_structure": "a calculated one from the Alexandria database"}, "ground_state": {"method": "r²SCAN+U+rVV10", "program": "dft", "energy_above_hull_meV_per_atom": 85, "magnetic_order": "ferrimagnetic"}, "notes_on_the_results": {"notes": ["By Löwdin's projections, Cl1's p orbital along the axis of Vzz holds 1.77 electrons, and the two across it 1.90 each on average; Cl2's p orbital along the axis of Vzz holds 1.93 electrons, and the two across it 1.82 each on average. These counts move charge from anions to cations, so they compare only between sites with like neighbours, and to about 0.03 electron. In our tests an imbalance of under 0.2 electron followed the gradient poorly.", "Where the asymmetry is near 1, Vzz's sign and axis say little.", "The remaining notes are on the crystal's structure and ground state.", "Its opposed Mn moments are equal, as in an antiferromagnet, and it counts as ferrimagnetic only because no symmetry relates their sites."]}, "run_times": {"this_property": ["r²SCAN+U+rVV10 single point with electric field gradients (12 atoms, 128 k-points, spin-polarised): 12 s on 16 vCPUs (AMD EPYC).", "r²SCAN+U+rVV10 single point (12 atoms, 128 k-points, spin-polarised): 32 s on 16 vCPUs (Intel Xeon).", "Together these used 12 vCPU-minutes."]}}